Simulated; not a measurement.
{"material": "amorphous SiO₂/largely crystalline HfO₂ with an oxide layer of 75% Zr and 25% Gd", "family": "dipole layers between amorphous silica and largely crystalline hafnia", "design": {"dopant": "Gd", "codopant": "Zr", "share": 75}, "added_cations_1e14_per_cm2": {"Gd": 1.81, "Zr": 5.44}, "method": "Learned potentials made this structure. NEP89 quenched the two films, and PET-MAD relaxed them, and then, with every mass set to 25 u, melted the middle of the stack at 5000 K, held it at 3200 K for 4.5 ps, cooled it to 1400 K in 9 ps and then to 100 K, and relaxed it. r²SCAN in VASP at 420 eV (PAW, Γ point, dipole correction) then relaxed it for up to 12 steps, towards 0.12 eV/Å. Atoms tagged 0 stayed where the potentials put them, and those tagged 2 moved as one body. A threshold shift is the vacuum step of a blank, which is the same stack with a layer of HfO₂, less this stack's. The learned potential is poor for open 4f shells, so it melted Y in place of Gd, and only the DFT relaxation tells the two apart. There Gd is trivalent, with its 4f electrons held in the core, so their levels are left out of the gap. Our DFT code has no PAW file of Eu, Gd or Yb with 4f in the core, so VASP calculated these cells. The undoped ones are our DFT code's.", "check_against_measurements": "This method missed its check: for six elements, differences between mean shifts were 0.32 V off, where 0.25 was allowed and predicting no change gives 0.44. That supports a large change's direction, and not its size. The other quantities are unchecked. Measured with Gd alone, in other stacks: about −0.35 V from a cap of unknown dose, though +0.11 V without the gate's silicon overlayer (Caraveo-Frescas et al., Applied Physics Letters, 2012). No measured shift was compared for Zr.", "limits": "There is no silicon channel, gate metal or fixed charge, and the layer was put at the interface by hand. The potentials have no explicit long-range electrostatics. PET-MAD's energies favour large dipoles more than r²SCAN's do, so it probably exaggerates differences between layers. The slab's free faces can set its gap. The melt's height is fixed by an assumed volume for each oxide, which the added thickness mostly repeats.", "note": "This is one small glass. Its step scatters from glass to glass by 0.6 to 1.2 V, depending on the layer, so only the mean of many is a prediction. A state's shares are of its weight inside VASP's PAW spheres, and another division would give other shares.", "zero_of_the_shifts": "The blank only adds HfO₂ to HfO₂, which should shift nothing, yet its vacuum step lies 0.26 ± 0.05 V from that of the stack with no layer, for an unknown cause. So the zero of these shifts is unsure by about that much, and those from the blank were mostly more negative than the measured ones. This layer's mean shift is negative from the blank and positive from the stack with no layer, so the calculation doesn't show which way it moves a threshold.", "threshold_shift_of_all_cells_V": {"mean": -0.094, "standard_error": 0.072, "cells": 128, "mean_from_the_stack_with_no_layer": 0.171}, "r2SCAN": {"vacuum_step_hafnia_less_silica_eV": -0.89, "slab_gap_eV": 4.03, "highest_filled_state_shares": {"O": 0.93, "Si": 0.0, "Hf": 0.07, "Gd": 0.0, "Zr": 0.0}, "lowest_empty_state_shares": {"O": 0.14, "Si": 0.0, "Hf": 0.54, "Gd": 0.01, "Zr": 0.31}, "threshold_shift_V": -0.887, "largest_force_left_eV_per_angstrom": 0.098, "dopants": {"Gd": {"effective_coordination_number": 5.45, "oxygen_bond_angstrom": 2.306, "share_of_its_oxygens_on_Si": 0.73, "share_of_its_oxygens_on_Hf": 0.45}, "Zr": {"effective_coordination_number": 5.41, "oxygen_bond_angstrom": 2.099, "share_of_its_oxygens_on_Si": 0.36, "share_of_its_oxygens_on_Hf": 0.75}}, "Si_O_Si_bridges": 40, "oxygens_on_one_Si": 16, "O_O_bonds": 0}, "structure_from_the_learned_potentials": {"cell_angstrom": [10.5, 10.5, 30.0], "elements": "O O Si O Si Si Si O O O O Si O O O O O O O Si O Si O Si O Si Si O O Si O Si O O O O O Si O O Si O Si Si O O Si O O O O Si Si O O O Si O Si O O O O O O O O Si O Si Si O O O O O Hf O O Hf Hf Hf O O Hf O O O O O Hf O O Hf Hf Hf Hf O O O O O Hf O Hf O O O Hf O O O O O O O Hf Hf Hf Hf Hf O Hf Hf O O O O O O Hf O O Hf O O O Hf O O Hf O O O Gd O O Zr Zr O Zr Zr O O Zr O Gd O O O O Zr O O O O O", "tags": "10101110010010010110101010010010010000111011101000000100111001110110001011212111111121122221121212111121122121122222111111212111111121111221111111111111111111111111111", "positions_angstrom": [[3.58, 1.242, 10.145], [4.858, 1.587, 7.84], [4.999, 6.874, 9.753], [4.294, 5.002, 6.919], [1.264, 1.986, 13.058], [3.738, 1.226, 11.738], [8.428, 6.969, 13.915], [9.667, 4.363, 6.323], [8.791, 8.791, 8.466], [3.262, 10.274, 12.21], [9.619, 6.216, 7.986], [8.195, 3.984, 6.944], [4.146, 6.157, 10.923], [8.882, 0.385, 5.372], [7.023, 5.058, 6.588], [8.53, 5.487, 10.726], [2.601, 3.229, 6.107], [1.462, 0.718, 14.041], [9.427, 3.184, 10.769], [2.325, 1.642, 6.208], [3.413, 7.613, 13.095], [7.65, 1.052, 6.218], [5.916, 9.502, 12.536], [9.894, 7.629, 8.723], [7.601, 9.593, 20.226], [5.708, 5.776, 7.175], [1.197, 8.036, 6.447], [9.666, 7.269, 12.844], [0.794, 8.129, 8.044], [0.125, 5.529, 6.892], [6.064, 7.859, 10.501], [8.999, 10.402, 8.472], [2.305, 1.253, 7.811], [7.042, 7.343, 13.082], [0.942, 1.291, 5.465], [7.701, 0.554, 7.77], [5.988, 5.991, 8.763], [3.509, 1.893, 8.718], [2.697, 2.33, 12.368], [0.486, 9.284, 12.061], [3.223, 6.146, 12.286], [0.524, 9.231, 5.594], [9.297, 1.597, 11.193], [6.826, 8.43, 11.803], [5.702, 4.894, 15.741], [8.339, 3.732, 8.54], [8.216, 5.846, 18.542], [3.242, 3.494, 8.727], [4.696, 9.592, 7.284], [5.389, 7.23, 6.514], [7.774, 2.646, 6.165], [4.857, 0.524, 6.582], [4.173, 8.086, 7.191], [8.311, 8.974, 11.439], [3.883, 7.493, 8.685], [3.593, 0.827, 5.599], [8.15, 4.076, 10.12], [9.707, 6.523, 18.41], [9.793, 8.354, 11.612], [1.544, 5.079, 7.552], [6.196, 0.616, 5.684], [0.172, 1.452, 11.998], [3.814, 4.997, 13.274], [10.191, 7.503, 10.302], [0.556, 6.672, 5.826], [9.219, 0.582, 9.94], [1.665, 5.913, 12.0], [10.387, 0.167, 5.952], [2.803, 8.039, 6.331], [2.924, 4.26, 7.322], [6.64, 2.508, 12.18], [10.269, 0.291, 7.562], [4.934, 2.77, 21.428], [8.49, 1.023, 21.851], [6.098, 4.511, 22.805], [1.382, 8.132, 18.13], [1.824, 6.257, 23.781], [5.092, 6.286, 21.308], [3.084, 4.185, 16.076], [9.24, 8.116, 19.895], [2.109, 0.236, 16.082], [0.014, 2.116, 17.7], [1.512, 3.398, 18.398], [8.519, 7.948, 21.834], [9.509, 1.008, 23.559], [7.117, 2.228, 20.15], [3.729, 10.314, 17.312], [6.097, 1.01, 22.812], [8.295, 2.758, 23.906], [3.153, 8.009, 23.743], [6.986, 6.263, 22.186], [4.086, 1.854, 15.086], [0.586, 5.195, 20.388], [1.824, 9.754, 23.785], [4.067, 8.015, 21.935], [6.987, 2.759, 22.187], [1.167, 3.403, 20.443], [8.293, 6.252, 23.902], [5.494, 4.603, 18.461], [8.138, 4.276, 18.193], [0.692, 7.876, 20.505], [2.665, 6.358, 21.858], [9.511, 4.509, 23.546], [1.388, 2.111, 16.136], [3.509, 3.878, 18.126], [3.149, 1.006, 23.732], [0.072, 2.75, 22.843], [1.008, 9.081, 15.393], [6.987, 9.76, 22.19], [8.385, 4.444, 21.87], [2.447, 2.636, 21.872], [8.292, 9.754, 23.912], [0.071, 6.256, 22.846], [0.071, 9.754, 22.854], [6.096, 8.01, 22.813], [0.784, 4.504, 24.619], [4.155, 4.57, 21.933], [3.995, 1.0, 21.86], [5.298, 0.927, 16.344], [6.658, 2.896, 18.343], [1.1, 4.143, 15.542], [7.323, 6.487, 17.313], [9.509, 8.009, 23.555], [4.711, 9.757, 19.033], [3.151, 4.51, 23.731], [6.324, 9.951, 15.384], [1.029, 0.294, 17.858], [3.331, 8.254, 19.911], [3.216, 0.52, 19.894], [8.584, 1.553, 17.945], [5.188, 6.278, 17.272], [5.109, 9.784, 21.161], [0.784, 1.009, 24.628], [8.629, 0.803, 19.803], [7.737, 6.462, 19.979], [5.56, 7.518, 15.682], [4.691, 2.242, 18.004], [1.823, 2.755, 23.779], [0.782, 8.003, 24.626], [3.304, 5.997, 18.022], [1.598, 9.627, 19.618], [9.849, 3.548, 16.299], [10.164, 9.998, 19.994], [2.586, 9.727, 21.938], [10.197, 5.115, 12.112], [10.294, 2.124, 19.803], [0.741, 3.456, 13.633], [5.069, 8.7, 14.175], [2.006, 9.258, 13.354], [6.813, 3.425, 10.822], [4.609, 3.749, 14.562], [7.087, 8.694, 16.899], [3.088, 4.423, 20.097], [7.966, 1.526, 12.14], [0.033, 7.757, 16.671], [8.596, 7.799, 15.292], [7.814, 4.114, 15.544], [5.538, 8.061, 18.24], [3.509, 9.675, 14.833], [6.691, 2.399, 16.332], [5.23, 1.72, 12.106], [1.986, 6.49, 19.718], [6.309, 10.489, 17.992], [8.877, 8.822, 17.808], [6.54, 3.32, 13.599], [8.695, 5.369, 13.983], [0.641, 6.065, 15.806]]}, "structure_after_r2SCAN": {"cell_angstrom": [10.5, 10.5, 30.0], "elements": "O O Si O Si Si Si O O O O Si O O O O O O O Si O Si O Si O Si Si O O Si O Si O O O O O Si O O Si O Si Si O O Si O O O O Si Si O O O Si O Si O O O O O O O O Si O Si Si O O O O O Hf O O Hf Hf Hf O O Hf O O O O O Hf O O Hf Hf Hf Hf O O O O O Hf O Hf O O O Hf O O O O O O O Hf Hf Hf Hf Hf O Hf Hf O O O O O O Hf O O Hf O O O Hf O O Hf O O O Gd O O Zr Zr O Zr Zr O O Zr O Gd O O O O Zr O O O O O", "tags": "10101110010010010110101010010010010000111011101000000100111001110110001011212111111121122221121212111121122121122222111111212111111121111221111111111111111111111111111", "positions_angstrom": [[3.534, 1.198, 10.124], [4.858, 1.587, 7.84], [4.967, 6.822, 9.749], [4.294, 5.002, 6.919], [1.293, 1.706, 13.103], [3.746, 1.009, 11.7], [8.38, 6.718, 13.888], [9.667, 4.363, 6.323], [8.791, 8.791, 8.466], [3.257, 10.032, 12.084], [9.619, 6.216, 7.986], [8.195, 3.984, 6.944], [4.117, 6.003, 10.844], [8.882, 0.385, 5.372], [7.023, 5.058, 6.588], [8.546, 5.345, 10.794], [2.601, 3.229, 6.107], [1.476, 0.386, 14.016], [9.438, 3.037, 10.761], [2.325, 1.642, 6.208], [3.476, 7.353, 13.056], [7.65, 1.052, 6.218], [5.903, 9.347, 12.619], [9.894, 7.629, 8.723], [7.553, 9.146, 20.161], [5.708, 5.776, 7.175], [1.197, 8.036, 6.447], [9.627, 7.067, 12.846], [0.794, 8.129, 8.044], [0.125, 5.529, 6.892], [6.004, 7.794, 10.535], [8.999, 10.402, 8.472], [2.305, 1.253, 7.811], [6.999, 7.152, 13.068], [0.942, 1.291, 5.465], [7.701, 0.554, 7.77], [5.988, 5.991, 8.763], [3.509, 1.893, 8.718], [2.738, 2.075, 12.447], [0.462, 9.102, 12.091], [3.245, 5.913, 12.234], [0.524, 9.231, 5.594], [9.316, 1.465, 11.221], [6.803, 8.306, 11.833], [5.614, 4.549, 15.703], [8.339, 3.732, 8.54], [8.173, 5.416, 18.516], [3.242, 3.494, 8.727], [4.696, 9.592, 7.284], [5.389, 7.23, 6.514], [7.774, 2.646, 6.165], [4.857, 0.524, 6.582], [4.173, 8.086, 7.191], [8.292, 8.834, 11.494], [3.883, 7.493, 8.685], [3.593, 0.827, 5.599], [8.163, 3.96, 10.139], [9.654, 6.108, 18.398], [9.763, 8.183, 11.643], [1.544, 5.079, 7.552], [6.196, 0.616, 5.684], [0.189, 1.28, 12.008], [3.836, 4.724, 13.161], [10.162, 7.42, 10.288], [0.556, 6.672, 5.826], [9.222, 0.48, 9.958], [1.668, 5.757, 11.992], [10.387, 0.167, 5.952], [2.803, 8.039, 6.331], [2.924, 4.26, 7.322], [6.634, 2.321, 12.15], [10.269, 0.291, 7.562], [4.884, 2.304, 21.364], [8.423, 0.552, 21.785], [6.033, 4.046, 22.724], [1.341, 7.704, 18.086], [1.758, 5.792, 23.701], [5.028, 5.817, 21.246], [3.049, 3.793, 16.033], [9.198, 7.681, 19.866], [2.07, -0.178, 16.059], [-0.037, 1.66, 17.651], [1.454, 3.014, 18.294], [8.452, 7.502, 21.77], [9.443, 0.543, 23.479], [7.095, 1.791, 20.094], [3.699, 9.922, 17.259], [6.031, 0.545, 22.732], [8.229, 2.293, 23.826], [3.088, 7.544, 23.663], [6.921, 5.798, 22.106], [4.133, 1.515, 15.009], [0.554, 4.718, 20.345], [1.758, 9.289, 23.705], [4.009, 7.554, 21.867], [6.922, 2.294, 22.107], [1.149, 2.942, 20.351], [8.227, 5.788, 23.822], [5.452, 4.17, 18.377], [8.084, 3.848, 18.156], [0.644, 7.431, 20.449], [2.616, 5.895, 21.79], [9.445, 4.044, 23.466], [1.361, 1.69, 16.114], [3.485, 3.457, 18.068], [3.084, 0.542, 23.652], [0.007, 2.286, 22.763], [1.015, 8.684, 15.328], [6.922, 9.296, 22.11], [8.316, 3.983, 21.805], [2.404, 2.186, 21.81], [8.227, 9.29, 23.832], [0.006, 5.791, 22.766], [0.005, 9.289, 22.774], [6.031, 7.545, 22.733], [0.718, 4.039, 24.539], [4.099, 4.102, 21.872], [3.937, 0.544, 21.804], [5.26, 0.559, 16.297], [6.624, 2.457, 18.295], [1.051, 3.748, 15.642], [7.288, 6.056, 17.273], [9.444, 7.544, 23.475], [4.657, 9.335, 18.979], [3.086, 4.045, 23.651], [6.323, 9.582, 15.402], [0.981, -0.159, 17.806], [3.274, 7.812, 19.856], [3.145, 0.076, 19.84], [8.549, 1.104, 17.901], [5.149, 5.881, 17.253], [5.053, 9.33, 21.093], [0.718, 0.544, 24.548], [8.59, 0.354, 19.751], [7.662, 6.015, 19.944], [5.53, 7.153, 15.688], [4.656, 1.827, 17.951], [1.757, 2.291, 23.699], [0.717, 7.538, 24.546], [3.271, 5.573, 17.99], [1.545, 9.177, 19.577], [9.792, 3.098, 16.286], [10.116, 9.548, 19.95], [2.535, 9.266, 21.875], [10.224, 4.884, 12.182], [10.27, 1.664, 19.728], [0.779, 3.161, 13.713], [5.095, 8.368, 14.187], [2.053, 8.976, 13.27], [6.832, 3.258, 10.805], [4.541, 3.431, 14.49], [7.05, 8.315, 16.906], [3.055, 3.936, 20.026], [7.987, 1.379, 12.157], [-0.004, 7.404, 16.625], [8.546, 7.498, 15.29], [7.768, 3.825, 15.561], [5.505, 7.653, 18.218], [3.512, 9.367, 14.778], [6.67, 2.014, 16.301], [5.254, 1.492, 12.018], [1.934, 6.044, 19.667], [6.245, 10.107, 17.982], [8.856, 8.41, 17.795], [6.499, 3.093, 13.577], [8.632, 5.12, 13.949], [0.535, 5.665, 15.8]]}, "run_times": ["melt and quench of 2 cells with the learned potential PET-MAD, 64 runs (167 atoms): 2,199 to 8,080 s each on 4 vCPUs (AMD EPYC, Intel Xeon).", "r²SCAN relaxation in VASP, 128 runs (167 atoms): 835 to 5,429 s each on 16 vCPUs (AMD EPYC, Intel Xeon).", "HSE06 single point in VASP, 4 runs (167 atoms): 1,705 to 3,071 s each on 16 vCPUs (AMD EPYC, Intel Xeon)."]}